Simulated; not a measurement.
{"formula": "ZnAu2F8", "space_group": "P2_1/c", "property": "point defect", "of": {"defect": "Cl on F's site", "site": ["F", "4e", 0.4357, 0.7006, 0.2783]}, "method": {"name": "HSE06 supercell at one k-point, with the atoms held where r²SCAN left them after a search in PBEsol, and corrected for its size", "program": "VASP 6.6.1, with our DFT code for the band gap and the permittivities, and pydefect 0.10.1 for the correction", "known_error": "This sort of defect wasn't checked systematically, but donors' levels deeper than 0.1 eV were 0.3 eV from measured ones on average, and anion vacancies' 0.5 eV; it binds localised holes less deeply than our study in r²SCAN, by up to 2 eV in the widest gaps."}, "notes": ["An electron that might trap itself beside it wasn't sought. Only the nearest neighbours are listed, so longer bonds may be left out.", "The remaining notes are on the crystal's structure and ground state.", "In our tests on compounds of Rh, Ir, Pd, Pt or Au with oxygen or a halogen, the gap in r²SCAN was typically 30 to 50% narrower than HSE06's, which may itself be too wide."], "caution": "Some of these results are doubtful; see the notes after them.", "values": {"host_band_gap_eV": 3.92, "stable_charges": [1, 0], "transition_levels": [{"charges": "+1/0", "above_valence_band_eV": 0.67, "below_conduction_band_eV": 3.25}]}, "structure": {"cell": {"a": 5.517, "b": 5.509, "c": 10.777, "beta": 109.73}, "sites": [["Zn", "2a", 0, 0, 0], ["Au", "4e", 0.3673, 0.2057, 0.3367], ["F", "4e", 0.0674, 0.1004, 0.1914], ["F", "4e", 0.1657, 0.2052, 0.4561], ["F", "4e", 0.329, 0.6902, 0.5199], ["F", "4e", 0.4357, 0.7006, 0.2783]], "relaxed_in": "r²SCAN", "starting_structure": "a measured one from the Crystallography Open Database"}, "ground_state": {"method": "r²SCAN", "program": "our DFT code", "energy_above_hull_meV_per_atom": 0, "magnetic_order": "none"}, "notes_on_the_results": {"notes": ["Charges from +2 to −2 were calculated, in a supercell of 88 atoms whose images lie 11.0 Å apart. There, at one mean-value k-point, away from Γ, VASP relaxed 16 defect structures with PBEsol, and then, with r²SCAN, the best at each charge that the defect held. A relaxation stops, often at its first step in the second functional, once it is predicted to gain under 4 meV more in the first or 8 meV in the second, and that gain is counted. One that runs out of steps may have up to 50 meV left. The size correction (after Kumagai and Oba) uses a static permittivity of 4.1 to 6.7 by axis. Of three sites it is on the one that is lowest at a charge of 0, by 0.05 and 0.07 eV in PBEsol. Its other charges were started only there, and on another site its levels may differ. Of the four sites that F has, only three were calculated.", "VASP then ran HSE06 on three of the defect's structures and on the perfect cell, with the atoms held. Those are the states that were stable in r²SCAN or might become so, and the hybrid hasn't tested any other charge. The valence-band top is the perfect cell's highest level, moved by r²SCAN's step from its k-point to the true top, and the gap of 3.9 eV is HSE06's by our DFT code. These values leave out spin–orbit coupling, which narrows the ground state's gap by 0.09 eV.", "As the Fermi level rises through the gap, the defect's charge goes from +1 to 0. (+1/0) lies 0.67 eV above the valence-band top and 3.25 eV below the conduction-band bottom. No negative state was found to be stable in the gap.", "Counting from the valence-band top, the study from r²SCAN's energies, in the same gap, has (+1/0) at 1.06 eV. That study's energy at a charge of +1 isn't plain r²SCAN's, whose self-interaction tends to spread a carrier. The trapped hole's energy is taken from its orbital, as calculated in the same structure without that carrier.", "At a charge of 0, it has 1 Au at 2.21 Å, where F had 1 Au at 1.90 Å. At a charge of +1, with one unpaired electron and 62% of the atoms' spin on one Cl and one Au, it has 1 Au at 2.21 Å, where F had 1 Au at 1.90 Å, and lies 0.3 Å off the site.", "With self-interaction taken out, the study in r²SCAN traps a hole 1.06 eV from the valence-band top, at a charge of +1. Methods can differ by half an eV or more on such a carrier, even on one structure.", "HSE06 often makes so wide a gap too narrow, by a few tenths of an eV or, in the widest, by over 2 eV, so levels may lie further from one edge or both than is given, and one just inside the true gap may be missed.", "The remaining notes are on the crystal's structure and ground state.", "Learned potentials relaxed some other structures of this formula and put them higher, and DFT didn't calculate them, so one may still be lower."]}, "run_times": {"this_property": ["Our DFT code, r²SCAN single point (22 atoms, 36 k-points): 16 s on 4 vCPUs (AMD EPYC).", "Our DFT code, HSE06 single point with band energies (22 atoms, 32 k-points, bands at 1 k-point): 2.0 min on 16 vCPUs (AMD EPYC).", "Our DFT code, r²SCAN single point with band energies (22 atoms, 72 k-points, bands at 4 k-points): 27 s on 4 vCPUs (AMD EPYC).", "Our DFT code, r²SCAN DFPT Γ-point phonons, permittivity and Born charges with their ground state (22 atoms, 48 k-points, further k-points of its own for the field's response): 1.8 min on 16 vCPUs (AMD EPYC).", "pydefect, finite-size charge corrections, 19 runs: 2 to 5 s each on 4 vCPUs, summing to 57 s.", "Its runs, timed or not, include those on the perfect crystal, and the semilocal search for the defect's structures."]}}